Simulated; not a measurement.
{"formula": "RbMgBO3", "space_group": "P2_13", "property": "band gap", "method": {"name": "HSE06, without phonons or spin–orbit coupling, but for the values that name the coupling", "program": "dft"}, "notes": ["HSE06's band edges were sought on its k-mesh, at points where the ground state's bands lie at or near their edges, and where its own levels pointed to a narrower gap. So a place that symmetry doesn't fix is usually taken from those bands, and is only rough.", "Coordinates of k are in the reciprocal axes of the conventional cell."], "structure": {"cell": {"a": 6.936}, "sites": [["Rb", "4a", 0.1079, 0.1079, 0.1079], ["Mg", "4a", 0.39, 0.39, 0.39], ["B", "4a", 0.8531, 0.8531, 0.8531], ["O", "12b", 0.0002, 0.347, 0.7797]], "relaxed_in": "r²SCAN", "starting_structure": "a calculated one from the Materials Project"}, "values": {"band_gap_eV": 6.19, "gap_type": "indirect", "valence_top_at": "near k = (0.23, 0.17, 0.17)", "conduction_bottom_at": "Γ", "least_direct_gap_eV": 6.34, "least_direct_gap_at": "near k = (0.03, 0.03, 0.03)", "band_gap_with_spin_orbit_eV": 6.19}, "ground_state": {"method": "r²SCAN", "program": "dft", "energy_above_hull_meV_per_atom": 0, "band_gap_eV": 5.13, "magnetic_order": "none"}, "notes_on_the_results": {"notes": ["Spin–orbit coupling doesn't change the gap in r²SCAN on this structure, and so is taken not to change HSE06's."], "on_the_method": {"known_error": "In our tests on 19 crystals other than halides to which it gave over 6 eV, HSE06 missed the measured gap, mostly an edge of absorption, by 0.65 eV on average, and was usually too narrow."}}, "run_times": {"this_property": ["HSE06 single point with band energies (24 atoms, 3×3×3 k-mesh, bands at 5 k-points): 47 s on 16 vCPUs (AMD EPYC).", "r²SCAN+SOC single point with band energies (24 atoms, 32 k-points, with a search for the band edges over many further k-points): 54 s on 16 vCPUs (AMD EPYC).", "Together these used 27 vCPU-minutes.", "Of these, the runs added for a study of the band edges with spin–orbit coupling (methods run: r²SCAN+SOC) used 14 vCPU-minutes.", "A calculation may also rest on runs that weren't added for it."]}}